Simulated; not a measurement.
{"formula": "YAuAl", "space_group": "Pnma", "property": "surface energy and work function", "of": {"face": "(1 0 0)", "termination": "Y, with Al at 1.22 Å beneath it as cut"}, "method": {"name": "r²SCAN on a slab", "program": "dft", "known_error": "In our r²SCAN tests, work functions were 0.2 eV too low on average and up to 0.7 (37 faces of 16 crystals), and five elements' mean surface energies within 21% of measurement; compounds' are untested."}, "notes": ["The surface stress is rough: in our test on one face of a metal, it went from 0.8 to 1.9 N/m with the mesh and the thickness.", "The cut parts a slightly buckled plane of atoms, and a face that ends in the whole plane can have very different values.", "The cut breaks 17.4 Y–Al (3.10 to 3.22 Å), 17.4 Y–Au (3.19 to 3.42 Å), 5.8 Au–Al (2.80 Å) and 5.8 Y–Y (3.68 Å) bonds per nm², for the two new faces together.", "The slab is bare and stoichiometric. A learned potential (PET-OMat) chose its cut and starting positions, from which r²SCAN relaxed it. A reconstruction may have been missed, and no other thickness was tried.", "The values leave out spin–orbit coupling."], "caution": "The crystal's structure or ground state is in some doubt; see the notes after the results.", "structure": {"cell": {"a": 7.2, "b": 4.458, "c": 7.755}, "sites": [["Y", "4c", 0.0071, 0.25, 0.2005], ["Au", "4c", 0.2884, 0.25, 0.9078], ["Al", "4c", 0.1769, 0.25, 0.5798]], "relaxed_in": "r²SCAN", "starting_structure": "a calculated one from the Materials Project", "slab": {"atoms": 24, "thickness_A": 14.4, "surface_cell": {"a": 4.46, "b": 7.76, "gamma": 90.0}}}, "values": {"surface_energy_J_per_m2": 1.46, "work_function_eV": 2.61, "tensile_surface_stress_averaged_over_directions_N_per_m": 0.5, "outer_atoms_move_out_from_slab_middle_A": {"Y": -0.29}}, "ground_state": {"method": "r²SCAN", "program": "dft", "energy_above_hull_meV_per_atom": 0, "magnetic_order": "none"}, "notes_on_the_results": {"notes": ["The remaining notes are on the crystal's structure and ground state.", "Learned potentials relaxed some other structures of this formula and put them higher, and DFT didn't calculate them, so one may still be lower."]}, "run_times": {"this_property": ["The learned potential PET-OMat, first guess at the structure, which DFT may not use (12 atoms): 12 s on 4 vCPUs (AMD EPYC).", "The learned potential PET-OMat, screening and relaxations of candidate slabs, 3 runs (at most 112 atoms): from 33 s (1 face) to 2.6 min (14 faces) on 16 vCPUs (Intel Xeon), summing to 3.7 min.", "r²SCAN relaxation in a fixed cell, 4 runs (24 atoms, cell with vacuum): from 21 s (45 k-points, 5 steps) to 44 s (45 k-points, 6 steps) on 16 vCPUs (AMD EPYC), summing to 1.9 min.", "r²SCAN single point, 7 runs: from 15 s (12 atoms, 936 k-points) to 48 s (24 atoms, 104 k-points, cell with vacuum) on 16 vCPUs (AMD EPYC), summing to 3.4 min.", "Together these used 2.4 vCPU-hours.", "These runs were for 4 cuts of its faces together."]}}